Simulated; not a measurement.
{"formula": "La2NiRh", "space_group": "Fm-3m", "property": "Bader charges", "method": {"name": "r²SCAN, with Bader's analysis of the density", "program": "our DFT code", "known_error": "In our tests on over 100 crystals, our DFT code's and VASP's mean charges of an element differed by 0.01 e in the median, and by about 0.3 e at most, in perchlorates, where our DFT code's match a calculation with all the electrons."}, "notes": ["A Bader charge is not an oxidation state: in a salt it's usually smaller, and in an alloy it also counts how the atoms share the space.", "Our own script averages the atoms' charges, and gives any maximum of the density on a bond between two like atoms of a non-metal or metalloid to those atoms.", "Electrons between the atoms, as in an electride, count as an atom's unless the density has a maximum there."], "structure": {"cell": {"a": 7.114}, "sites": [["La", "8c", 0.25, 0.25, 0.25], ["Ni", "4a", 0, 0, 0], ["Rh", "4b", 0.5, 0.5, 0.5]], "relaxed_in": "r²SCAN", "starting_structure": "a calculated one from the Alexandria database"}, "values": {"mean_charges_e": {"La": 1.27, "Ni": -1.02, "Rh": -1.51}, "mean_basin_volumes_Å3": {"La": 21.6, "Ni": 21.0, "Rh": 25.9}}, "ground_state": {"method": "r²SCAN", "program": "our DFT code", "energy_above_hull_meV_per_atom": 104, "magnetic_order": "none"}, "notes_on_the_results": {"notes": ["The remaining notes are on the crystal's structure and ground state.", "Another structure of this formula, one from Alexandria in space group P2_1/m, lies 96 meV per atom below the crystal."]}, "run_times": {"this_property": ["Our DFT code, r²SCAN single point with Bader charges (4 atoms, 13×13×13 k-mesh): 14 s on 4 vCPUs (Intel Xeon)."]}}